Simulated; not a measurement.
{"formula": "Y3IrSi2", "space_group": "Pnma", "property": "orbital make-up of the electronic states", "method": {"name": "r²SCAN, with Löwdin's projections of the states", "program": "our DFT code", "known_error": "In our tests on 61 crystals, our DFT code and VASP agreed within 0.05 eV on a centre and 1 point on a share nine times in ten, but another choice of orbitals often changes a share by 10 to 60% of itself, and typically moves a centre by 0.1 eV, or by 0.3 for an early metal's d and 0.7 for a metal's p."}, "notes": ["Our DFT code projects the states on free atoms' orbitals, made orthogonal by Löwdin's method, and our own script averages over energy, so counts and shares are approximate.", "A shell's centre is the mean energy of the middle 80% of its filled states, over all its element's atoms, and its marks are the means around their 10% and 90% points. Its count includes its share of the bonds, so a formally empty shell has one too.", "Energies are from the Fermi level, and states are counted down to −12 eV, or −17 for Y 4d and Si 3p. A shell may have gaps between its marks, so its centre is a mean and needn't be a level. Weight in a distant band can pull a mark far out, and the centre too.", "Densities of states are of both spins, and are converged to about 5%, except beside narrow peaks and in dips. Those at the Fermi level are averaged over about 0.1 eV, so beside a steep edge they take in its tail.", "The rest of the states lies in shells that aren't named, such as most elements' outer s, or in no orbital, as between the atoms. Most metals' empty p shells aren't projected on, so their neighbours' counts and shares take in part of that weight.", "The d shell of Y is wide enough to take in part of the neighbours' states, so its weight in the filled states and at the Fermi level can be too high.", "These states are calculated without spin–orbit coupling, which would split Ir 5d."], "caution": "The crystal's structure or ground state is in some doubt; see the notes after the results.", "structure": {"cell": {"a": 11.496, "b": 4.167, "c": 11.387}, "sites": [["Y", "4c", 0.06, 0.25, 0.1225], ["Y", "4c", 0.2122, 0.25, 0.8022], ["Y", "4c", 0.3822, 0.25, 0.0571], ["Ir", "4c", 0.1288, 0.25, 0.3631], ["Si", "4c", 0.3033, 0.25, 0.4929], ["Si", "4c", 0.477, 0.25, 0.8115]], "relaxed_in": "r²SCAN", "starting_structure": "a calculated one from the Alexandria database"}, "values": {"filled_shells": {"Y 4d": {"electrons_per_atom": 2.0, "centre_eV": -2.1, "lower_mark_eV": -6.1, "upper_mark_eV": -0.3}, "Ir 5d": {"electrons_per_atom": 8.1, "centre_eV": -3.01, "lower_mark_eV": -4.5, "upper_mark_eV": -1.1}, "Si 3p": {"electrons_per_atom": 3.1, "centre_eV": -2.37, "lower_mark_eV": -4.4, "upper_mark_eV": -0.5}}, "states_at_the_fermi_level_per_eV_per_atom": 0.49, "mean_states_per_eV_per_atom_in_ranges_from_the_fermi_level": {"−1.5 to 0 eV": 0.76, "−0.3 to 0 eV": 0.63, "0 to 0.3 eV": 0.5, "0 to 1.5 eV": 0.56}, "shares_at_the_fermi_level_percent": {"Y 4d": 53, "Si 3p": 22, "Ir 5d": 13, "the rest": 11}, "states_at_the_fermi_level_per_eV_per_atom_of_its_element": {"Y 4d": 0.52, "Ir 5d": 0.4, "Si 3p": 0.33}}, "ground_state": {"method": "r²SCAN", "program": "our DFT code", "energy_above_hull_meV_per_atom": 35, "magnetic_order": "ferromagnetic", "kind_of_order_is_decided_in_this_method": false}, "notes_on_the_results": {"notes": ["Within 1.5 eV of the Fermi level the density of states, per eV and atom and averaged over about 0.1 eV, is highest (0.89) at −1.05 eV. It stays above half of that from −1.93 to +0.08 eV, which reaches beyond those 1.5 eV. Within 1.5 eV of the Fermi level it is lowest (0.44) at +0.10 eV.", "The remaining notes are on the crystal's structure and ground state.", "The magnetic order is undecided, since a rougher run with opposed spins, which are slight within the atomic spheres, ended near or below parallel spins and wasn't followed up. DFT often gives a metal weak moments that the real one lacks, so this one's may not be real."]}, "run_times": {"this_property": ["Our DFT code, r²SCAN single point with density of states (24 atoms, 81 k-points, 576-point k-mesh for the density of states, spin-polarised): 6.0 min on 16 vCPUs (Intel Xeon)."]}}